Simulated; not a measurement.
{"formula": "Mg3AgZn2", "space_group": "Cmmm", "property": "electric field gradients and quadrupole couplings", "method": {"name": "r²SCAN", "program": "dft", "known_error": "In our tests on 74 crystals, 83 quadrupole couplings of various elements lay typically 10% from the measured ones, and within 25% four times in five, though small ones can be far off."}, "caution": "Some of these results are doubtful; see the notes after them.", "values": {"sites": null}, "structure": {"cell": {"a": 4.664, "b": 13.952, "c": 3.238}, "sites": [["Mg", "2a", 0, 0, 0], ["Mg", "4i", 0, 0.3322, 0], ["Ag", "2c", 0.5, 0, 0.5], ["Zn", "4j", 0, 0.1664, 0.5]], "relaxed_in": "r²SCAN", "starting_structure": "a calculated one from the Alexandria database"}, "ground_state": {"method": "r²SCAN", "program": "dft", "energy_above_hull_meV_per_atom": 44, "magnetic_order": "none"}, "notes_on_the_results": {"notes": ["The gradients are for atoms at rest. Vzz is the tensor's principal value of largest size, in 10²¹ V/m², and η its asymmetry. C_Q is the size of eQVzz/h, for ⁶⁷Zn, which has spin 5/2 and Q = +122 mb (Stone, IAEA, INDC(NDS)-0833, 2021). A site's number counts its element's sites in the structure's order. None is given as a value, since a gradient at Zn didn't settle.", "The gradient at Zn didn't settle, since its Vzz of about +0.21 changes by 0.09 on a coarser mesh of k-points.", "Vzz at other sites: Mg1 +0.38 (with η = 0.86, so of unsure sign), Mg2 +0.23 (with η = 0.89, so of unsure sign), Ag −0.97.", "At another element's site that isn't called unsure, a coarser mesh of k-points may change the gradient by up to a quarter, or by 0.04 × 10²¹ V/m² where it is small."]}, "run_times": {"this_property": ["r²SCAN single point with electric field gradients (6 atoms, 3,900 k-points): 16 s on 16 vCPUs (AMD EPYC).", "r²SCAN single point with electric field gradients (6 atoms, 1,800 k-points): 29 s on 4 vCPUs (AMD EPYC).", "Together these used 6.2 vCPU-minutes."]}}